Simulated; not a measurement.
{"formula": "Ag3Zn2F8", "space_group": "C2/m", "property": "Bader charges", "method": {"name": "r²SCAN, with Bader's analysis of the density", "program": "our DFT code", "known_error": "In our tests on over 100 crystals, our DFT code's and VASP's mean charges of an element differed by 0.01 e in the median, and by about 0.3 e at most, in perchlorates, where our DFT code's match a calculation with all the electrons."}, "notes": ["Sites are numbered by element in the order of the structure's list, and are given only where an element's atoms differ by 0.05 e or more.", "A Bader charge is not an oxidation state: in a salt it's usually smaller, and in an alloy it also counts how the atoms share the space.", "Our own script averages the atoms' charges, and gives any maximum of the density on a bond between two like atoms of a non-metal or metalloid to those atoms.", "The remaining notes are on the crystal's structure and ground state.", "r²SCAN can choose the wrong magnetic order, or give one to a crystal that really has none."], "caution": "The crystal's structure or ground state is in some doubt; see the notes after the results.", "values": {"mean_charges_e": {"Ag": 0.91, "Zn": 1.52, "F": -0.72}, "charges_of_unlike_sites_e": {"Ag1": 0.75, "Ag2": 0.99, "F1": -0.69, "F2": -0.68, "F3": -0.76}, "mean_basin_volumes_Å3": {"Ag": 17.1, "Zn": 9.1, "F": 14.3}}, "structure": {"cell": {"a": 12.191, "b": 6.434, "c": 5.227, "beta": 113.53}, "sites": [["Ag", "2a", 0, 0, 0], ["Ag", "4h", 0, 0.2364, 0.5], ["Zn", "4i", 0.2628, 0, 0.9924], ["F", "4i", 0.1441, 0, 0.5921], ["F", "4i", 0.3774, 0, 0.3963], ["F", "8j", 0.1538, 0.2348, 0.0482]], "relaxed_in": "r²SCAN", "starting_structure": "a calculated one from the Alexandria database"}, "ground_state": {"method": "r²SCAN", "program": "our DFT code", "energy_above_hull_meV_per_atom": 93, "magnetic_order": "ferromagnetic", "kind_of_order_is_decided_in_this_method": false}, "notes_on_the_results": {"notes": ["The basins leave out 2% of the cell, where the density is under 0.001 electrons per bohr³.", "The remaining notes are on the crystal's structure and ground state.", "The magnetic order is undecided, since the lowest states are too close to rank with confidence.", "Without a U, the gap in r²SCAN of a compound with moments on an open d shell can be several times too narrow."]}, "run_times": {"this_property": ["Our DFT code, r²SCAN single point with Bader charges (13 atoms, 216 k-points, spin-polarised): 25 s on 16 vCPUs (AMD EPYC)."]}}